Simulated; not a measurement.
{"formula": "AlGeO3", "space_group": "P-31m", "property": "point defect", "of": {"defect": "interstitial H"}, "method": {"name": "HSE06 supercell at one k-point, with the atoms held where r²SCAN left them after a search in PBEsol, and corrected for its size", "program": "VASP 6.6.1, with our DFT code for the band gap and the permittivities, and pydefect 0.10.1 for the correction", "known_error": "This sort of defect wasn't checked systematically, but donors' levels deeper than 0.1 eV were 0.3 eV from measured ones on average, and anion vacancies' 0.5 eV."}, "notes": ["Charges from +1 to −1 were calculated, in a supercell of 80 atoms whose images lie 9.6 Å apart. There, at one mean-value k-point, away from Γ, VASP relaxed twelve defect structures with PBEsol, and then, with r²SCAN, the best at each charge that the defect held. A relaxation stops, often at its first step in the second functional, once it is predicted to gain under 4 meV more in the first or 8 meV in the second, and that gain is counted. One that runs out of steps may have up to 50 meV left. The size correction (after Kumagai and Oba) uses a static permittivity of 6.8 to 9.9 by axis.", "Only its likeliest places were calculated, so a lower one may have been missed. Only the nearest neighbours are listed, so longer bonds may be left out.", "The remaining notes are on the crystal's structure and ground state.", "The gap in r²SCAN is typically 20 to 30% too narrow, by our tests."], "caution": "Some of these results are doubtful; see the notes after them.", "structure": {"cell": {"a": 4.822, "c": 5.785}, "sites": [["Al", "2c", "1/3", "2/3", 0], ["Ge", "2e", 0, 0, 0.2916], ["O", "6k", 0.3446, 0, 0.1798]], "relaxed_in": "r²SCAN", "starting_structure": "a calculated one from the Open Quantum Materials Database"}, "values": {"host_band_gap_eV": 5.04, "stable_charges": [1, -1], "transition_levels": [{"charges": "+1/-1", "above_valence_band_eV": 3.71, "below_conduction_band_eV": 1.32}]}, "ground_state": {"method": "r²SCAN", "program": "our DFT code", "energy_above_hull_meV_per_atom": 19, "magnetic_order": "none"}, "notes_on_the_results": {"notes": ["VASP then ran HSE06 on three of the defect's structures and on the perfect cell, with the atoms held. Those are the states that were stable in r²SCAN or might become so, and the hybrid hasn't tested any other charge. The valence-band top is the perfect cell's highest level, moved by r²SCAN's step from its k-point to the true top, and the gap of 5.0 eV is HSE06's by our DFT code.", "As the Fermi level rises through the gap, the defect's charge goes from +1 to −1. (+1/−1) lies 3.71 eV above the valence-band top and 1.32 eV below the conduction-band bottom. It takes more than one electron at once (negative U), and there the charge 0 lies 0.28 eV higher.", "Counting from the valence-band top, the study from r²SCAN's energies, in the same gap, has (+1/0) at 3.42 eV; (0/−1) unsettled at 3.77 eV. That study's energy at a charge of 0 isn't plain r²SCAN's, whose self-interaction tends to spread a carrier. The trapped electron's energy is taken from its orbital, as calculated in the same structure without that carrier. Not all of that study's levels are settled.", "At a charge of +1, it has 1 O at 0.98 Å. At a charge of −1, it has 1 Ge at 1.57 Å.", "With self-interaction taken out, the study in r²SCAN traps an electron 1.62 eV from the conduction-band bottom, at a charge of 0. Methods can differ by half an eV or more on such a carrier, even on one structure.", "HSE06 often makes so wide a gap too narrow, by a few tenths of an eV or, in the widest, by over 2 eV, so levels may lie further from one edge or both than is given, and one just inside the true gap may be missed."]}, "run_times": {"this_property": ["Our DFT code, r²SCAN single point (10 atoms, 81 k-points): 8 s on 4 vCPUs (AMD EPYC 7R43).", "Our DFT code, HSE06 single point with band energies (10 atoms, 4×4×4 k-mesh, bands at 1 k-point): 8 s on 16 vCPUs (AMD EPYC).", "Our DFT code, r²SCAN single point with band energies (10 atoms, 180 k-points, bands at 4 k-points): 6 s on 4 vCPUs (Intel Xeon 6975P-C).", "Our DFT code, r²SCAN DFPT Γ-point phonons, permittivity and Born charges with their ground state (10 atoms, 81 k-points, further k-points of its own for the field's response): 22 s on 4 vCPUs (AMD EPYC 9R45).", "pydefect, finite-size charge corrections, 25 runs: 2 to 4 s each on 4 vCPUs (AMD EPYC), summing to 66 s.", "Its runs, timed or not, include those on the perfect crystal, and the semilocal search for the defect's structures."]}}